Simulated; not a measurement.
{"formula": "Zr4CoNi3", "space_group": "Pmm2", "property": "magnetic ground state among collinear orders", "method": {"name": "r²SCAN", "program": "dft", "known_error": "On metals of V to Ni other than oxides and halides in our tests, it told rightly whether a magnet has a net moment or is an antiferromagnet in 82 of 96, made strong magnets' net moments 14% too large on average, and gave moments to 13 of 22 that have no magnetic order. Its competing phases and elements may have used any of our builds. Put on one zero, their energies agreed within 0.13 meV per atom in nine of ten, but about one magnetic run in fifty ended in another state."}, "notes": ["The moments are spins alone, and a site's is that within a sphere whose radius is about 0.4 of its atom's shortest bond.", "A label such as Zr1 counts that element's sites, in the structure's order.", "r²SCAN puts the magnetic metals Cr, Fe and Co too low in energy beside many of their compounds, so one that has been made can seem unstable, most of all where that element is among its competing phases.", "Plain r²SCAN's moments in the antiferromagnetic metals that we tested were about right where the measured ones are large, but 1 to 2 μB too high where those are about 2 μB or less. Plain r²SCAN also gives moments, small or large, to many metals that have no magnetic order."], "caution": "Some of these results are doubtful; see the notes after them.", "structure": {"cell": {"a": 3.239, "b": 4.076, "c": 9.965}, "sites": [["Zr", "1a", 0, 0, 0], ["Zr", "1b", 0, 0.5, 0.2808], ["Zr", "1c", 0.5, 0, 0.5066], ["Zr", "1d", 0.5, 0.5, 0.781], ["Co", "1a", 0, 0, 0.7289], ["Ni", "1b", 0, 0.5, 0.5563], ["Ni", "1c", 0.5, 0, 0.2248], ["Ni", "1d", 0.5, 0.5, 0.0613]], "relaxed_in": "r²SCAN", "starting_structure": "a calculated one from the Alexandria database"}, "values": {"magnetic_order": "antiferromagnetic", "kind_of_order_is_decided_in_this_method": true, "net_moment_μB_per_formula_unit": 0.0, "site_moments_μB": {"Zr1": [0.04, -0.04], "Co": [0.86, -0.86]}, "list_of_orders": [{"order": "spins opposed in none of the Co–Co pairs at 3.24 Å, all at 4.08 Å and half at 9.96 Å", "energy_meV_per_magnetic_atom": -5.1}, {"order": "the ground state's order (spins opposed in none of the Co–Co pairs at 3.24 Å, all at 4.08 Å and all at 9.96 Å)", "energy_meV_per_magnetic_atom": -4.0}, {"order": "spins opposed in none of the Co–Co pairs at 3.24 Å, half at 4.08 Å and all at 9.96 Å", "energy_meV_per_magnetic_atom": -0.7}, {"order": "spins opposed in none of the Co–Co pairs at 3.24 Å, none at 4.08 Å and all at 9.96 Å", "energy_meV_per_magnetic_atom": -0.5}, {"order": "parallel spins on Co", "energy_meV_per_magnetic_atom": 0}, {"order": "spins opposed in all of the Co–Co pairs at 3.24 Å, none at 4.08 Å and all at 9.96 Å (0.2 μB on Co)", "energy_meV_per_magnetic_atom": 34}]}, "ground_state": {"method": "r²SCAN", "program": "dft", "energy_above_hull_meV_per_atom": 20}, "notes_on_the_results": {"notes": ["By their coarse meshes of k-points, the list's energies can be several meV off.", "Spins are parallel out to 3.24 Å, and opposed in all of the Co–Co pairs at 4.08 Å and in all at 5.21 Å. The spins form alternating (011) layers, 3.8 Å apart.", "This is the lowest state found from 14 collinear starts. The list's distances and energies, per Co, are from rougher runs with fewer k-points, on the structure relaxed from parallel spins. With the full k-points, and relaxed only where that promised a gain, this state lies 4.9 meV per Co below the state whose large Co spins are parallel. Relaxing this order promised next to no gain, so its structure is the one to which the parallel start relaxed. The order that is lowest in the list ends 2.3 meV per Co above this one. The list leaves out further states, from +0.2 up."]}}